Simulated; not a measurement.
{"formula": "PbHgMn2Cl8", "space_group": "P2/m", "property": "relaxed structure and formation energy", "method": {"name": "r²SCAN+U+rVV10 (U = 1.7 eV on Mn)", "program": "dft", "known_error": "On oxides and halides with a U in our tests, it missed measured formation enthalpies by 0.03 eV per atom and volumes by 2% on average. Its competing phases and elements may have used any of our builds. Put on one zero, their energies agreed within 0.13 meV per atom in nine of ten, but about one magnetic run in fifty ended in another state."}, "notes": ["A learned potential took the relaxation's first steps, and DFT finished it. No distortion of lower symmetry was looked for, except any that an order of spins or orbitals brings, so the crystal may be unstable against one.", "The values with spin–orbit coupling rest on a further run, with no atom moved and the spins started along c. All the others leave it out. In our tests on four compounds of Pb, formation energies lay 0.12 eV per atom below measured enthalpies on average without the coupling, and 0.03 below with it.", "The hull is built from a list of measured and predicted phases of these elements, in the same method. Most of those were relaxed by a learned potential and then loosely by DFT, which in a few left the potential's cell as it was.", "The energies of the metals with a U, and of O₂, F₂ and Cl₂, each have a shift that is fitted to measured formation enthalpies.", "A label such as Cl1 counts that element's sites, in the structure's order.", "Our list of phases has no other structure of this formula, so none was compared.", "Its gap is called direct or indirect in the zone of the magnetic cell, which is twice as large as the crystal's primitive cell and folds its bands.", "In our tests on five chlorides and bromides, the gap in r²SCAN with a U was up to 1.5 eV too narrow.", "r²SCAN+U+rVV10 can choose the wrong magnetic order, or give one to a crystal that really has none."], "structure": {"cell": {"a": 6.049, "b": 7.802, "c": 6.39, "beta": 90.6}, "sites": [["Pb", "1a", 0, 0, 0], ["Hg", "1b", 0, 0.5, 0], ["Mn", "2l", 0.5, 0.2577, 0.5], ["Cl", "2m", 0.277, 0, 0.6361], ["Cl", "2n", 0.2649, 0.5, 0.6473], ["Cl", "4o", 0.2646, 0.2671, 0.1689]], "relaxed_in": "r²SCAN+U+rVV10 (U = 1.7 eV on Mn)", "before_relaxation": {"source": "a calculated one from the Alexandria database", "space_group": "P2/m", "cell": {"a": 6.188, "b": 7.862, "c": 6.5, "beta": 90.67}, "sites": [["Pb", "1a", 0, 0, 0], ["Hg", "1b", 0, 0.5, 0], ["Mn", "2l", 0.5, 0.2579, 0.5], ["Cl", "2m", 0.2919, 0, 0.6455], ["Cl", "2n", 0.2814, 0.5, 0.6515], ["Cl", "4o", 0.2536, 0.2656, 0.181]]}}, "values": {"formation_energy_eV_per_atom": -1.301, "energy_above_hull_meV_per_atom": 56, "band_gap_eV": 2.37, "gap_is_direct": false, "least_direct_gap_eV": 2.52, "density_g_per_cm3": 4.41, "volume_Å3_per_atom": 25.13, "magnetic_order": "antiferromagnetic", "kind_of_order_is_decided_in_this_method": true, "net_moment_μB_per_formula_unit": 0.0, "formation_energy_with_spin_orbit_eV_per_atom": -1.271, "band_gap_with_spin_orbit_eV": 2.36, "dimensions_of_bonding": 3, "is_polar": false, "nearest_neighbours_Å": {"Mn–Cl": 2.54, "Hg–Cl": 2.64, "Pb–Cl": 2.83}, "neighbours": {"Pb": "6 Cl (4 at 2.83 and 2 at 2.88 Å) [PbCl₆ octahedron, angles 85 to 95°]", "Hg": "6 Cl (4 at 2.64 and 2 at 2.78 Å) [HgCl₆ octahedron, angles 87 to 93°]", "Mn": "6 Cl (2 at 2.54, 2 at 2.55 and 2 at 2.58 Å) [MnCl₆ octahedron, angles 77 to 99°]", "Cl1": "2 Mn at 2.58 Å (103° apart) and 1 Pb at 2.88 Å", "Cl2": "2 Mn at 2.55 Å and 1 Hg at 2.78 Å", "Cl3": "1 Mn at 2.54 Å, 1 Hg at 2.64 Å and 1 Pb at 2.83 Å"}, "shortest_distances_of_other_pairs_Å": {"Mn–Mn": 3.78, "Pb–Hg": 3.9}, "lowest_mixture_of_other_formulas": [{"formula": "MnCl2", "space_group": "R-3m", "share_of_atoms": 0.5, "formation_energy_eV_per_atom": -1.635, "structure_is_from": "the Materials Project"}, {"formula": "HgCl2", "space_group": "Pnma", "share_of_atoms": 0.25, "formation_energy_eV_per_atom": -0.77, "structure_is_from": "the Materials Project"}, {"formula": "PbCl2", "space_group": "Pnma", "share_of_atoms": 0.25, "formation_energy_eV_per_atom": -1.389, "structure_is_from": "the Materials Project"}], "energy_above_that_mixture_meV_per_atom": 56}, "notes_on_the_results": {"notes": ["Through its 6 Cl, Pb shares edges with 2 Hg, and corners with 8 Mn. Through its 6 Cl, Hg shares edges with 2 Pb, and corners with 8 Mn. Through its 6 Cl, Mn shares edges with 2 Mn, and corners with 4 Pb and 4 Hg.", "The formation energy is relative to fcc Pb, solid Hg, Mn's fitted energy and Cl₂'s fitted energy.", "Occupations of the d shells' natural orbitals, out of 1 for each spin, with U = 1.7 eV on Mn: Mn, majority 1.00 × 3, 0.99 × 2 and minority 0.09 × 2, 0.03, 0.02 × 2."]}, "run_times": {"relaxation_and_ground_state": ["The learned potential PET-OMat, first guess at the structure, which DFT may not use (12 atoms): 10 s on 4 vCPUs (AMD EPYC).", "r²SCAN+U+rVV10 single point, 6 runs (12 atoms, spin-polarised): from 9 s (36 k-points) to 11 s (32 k-points, light settings) on 4 vCPUs (AMD EPYC), summing to 59 s.", "r²SCAN+U+rVV10 single point, 17 runs (spin-polarised): from 4 s to 11 s (both of those: 24 atoms, 16 k-points, light settings) on 16 vCPUs, summing to 1.9 min.", "r²SCAN+U+rVV10 relaxation (12 atoms, 36 k-points, spin-polarised, 6 steps): 11 s on 16 vCPUs (AMD EPYC).", "r²SCAN+U+rVV10 single point with band energies, 4 runs (24 atoms, spin-polarised): from 8 s (12 k-points, bands at 13 k-points) to 55 s (75 k-points, bands at 69 k-points) on 16 vCPUs, summing to 88 s.", "r²SCAN+U+rVV10+SOC single point with band energies (24 atoms, 12 k-points, bands at 13 k-points): 24 s on 16 vCPUs (AMD EPYC).", "Together these used 68 vCPU-minutes."]}}